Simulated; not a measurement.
{"formula": "CuCdCr4Se8", "space_group": "F-43m", "property": "electric field gradients and quadrupole couplings", "method": {"name": "r²SCAN", "program": "dft", "known_error": "In our tests on 74 crystals, none a known magnet or with a U, 83 quadrupole couplings lay typically 10% from the measured ones, but small ones can be far off, and in four salts with nearly degenerate d orbitals Fe's Mössbauer splittings were mostly 1.6 to 3 times too large."}, "notes": ["The gradients are for atoms at rest. Vzz is the tensor's principal value of largest size. A coupling is the size of eQVzz/h, for the isotope's tabulated quadrupole moment Q (Stone, IAEA, INDC(NDS)-0833, 2021). A site's number counts its element's sites in the structure's order.", "The gradients are those of the magnetic state, whose order, uneven filling of the orbitals or slight distortion can give a site a gradient or an asymmetry that the structure's symmetry forbids. Where it makes a site's atoms differ, the largest is given. An NQR line leaves out the hyperfine field of that order, which would split it.", "The remaining notes are on the crystal's structure and ground state.", "Without a U, r²SCAN can turn an insulating sulfide or selenide with moments into a metal, as r²SCAN did GaV₄S₈ in our tests, though most such metals had no gap in HSE06 either.", "r²SCAN can give a metal moments that are too large, or that the real one lacks, and can choose the wrong order."], "caution": "Some of these results are doubtful; see the notes after them.", "values": {"sites": {"Cu": {"Vzz_1e21_V_per_m2": 0.0}, "Cd": {"Vzz_1e21_V_per_m2": 0.0}, "Cr": {"Vzz_1e21_V_per_m2": -0.69, "asymmetry": 0.0, "Vzz_axis": "along ⟨111⟩", "isotope": "53Cr", "quadrupole_coupling_size_MHz": 2.5, "highest_NQR_line_MHz": 1.25}, "Se1": {"Vzz_1e21_V_per_m2": 5.05, "asymmetry": 0.0}, "Se2": {"Vzz_1e21_V_per_m2": 3.48, "asymmetry": 0.0}}}, "structure": {"cell": {"a": 10.604}, "sites": [["Cu", "4a", 0, 0, 0], ["Cd", "4c", 0.25, 0.25, 0.25], ["Cr", "16e", 0.6271, 0.6271, 0.6271], ["Se", "16e", 0.3895, 0.3895, 0.3895], ["Se", "16e", 0.8673, 0.8673, 0.8673]], "relaxed_in": "r²SCAN", "starting_structure": "a calculated one, made by putting other elements into a structure from the Materials Project or the Crystallography Open Database and relaxing it with the learned potential PET-OMat"}, "ground_state": {"method": "r²SCAN", "program": "dft", "energy_above_hull_meV_per_atom": 18, "magnetic_order": "ferromagnetic"}, "notes_on_the_results": {"notes": ["Among the atoms of Cr, Vzz lies along 4 different directions.", "By Löwdin's projections, Cr's d orbitals hold 4.72 electrons, and dxy + dx²−y² − (dxz + dyz)/2 − dz² is −0.02, with z along the axis of Vzz. These counts move charge from anions to cations, so they compare only between sites with like neighbours, and to about 0.03 electron. A positive imbalance makes Vzz more positive, but uneven p orbitals, which aren't counted, often outweigh it.", "At Se1 and Se2, a coarser mesh of k-points may change the gradient by up to a quarter, or by 0.04 × 10²¹ V/m² where it is small.", "The remaining notes are on the crystal's structure and ground state.", "The ground state's Fermi level lies about 0.4 eV below a gap of about 0.6 eV, with 1 hole between them for every 14 atoms."]}, "run_times": {"this_property": ["r²SCAN single point with electric field gradients, 2 runs (14 atoms, spin-polarised): 37 s (7×7×7 k-mesh) and 2.1 min (9×9×9 k-mesh) on 16 vCPUs (Intel Xeon).", "r²SCAN single point (14 atoms, 8×8×8 k-mesh, spin-polarised): 83 s on 16 vCPUs (Intel Xeon).", "Together these used 66 vCPU-minutes."]}}